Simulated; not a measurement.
{"formula": "Ca3Al2P4", "space_group": "C2/c", "property": "barrier to an ion's migration", "of": {"ion": "Ca", "charge": 2, "mechanism": "vacancy", "path": "the easiest"}, "method": {"name": "HSE06 in a supercell, on paths from nudged elastic bands in the learned potential PET-MAD", "program": "The DFT code, with UPET 0.3.1 and ASE 3.30 for the paths", "known_error": "In our tests on 21 barriers of charged defects in insulators, nearly all of them vacancies, HSE06 missed the measured one by 0.16 eV on average and was too low in 17, where r²SCAN missed by 0.13 eV."}, "notes": ["The barrier is the least energy, above the lowest form of one isolated vacancy, at which the hops that were found join into an endless path. The energy to make the vacancy, its binding to other defects, and zero-point motion are left out.", "The supercell has 72 atoms and repeats every 11.8 Å, with the crystal's lattice held. The vacancy is made by removing Ca²⁺, against a uniform background charge, so no polaron goes with it. The lattice is r²SCAN's, and HSE06's own could give another barrier. The potential has no notion of charge, so its own energies may be those of another charge.", "The potential's own figures, the neighbours at the saddle and the size corrections come from structures that the learned potential PET-MAD relaxed and DFT didn't. The potential was trained on r²SCAN, and has no notion of charge.", "Each energy has its own size correction, for the strain between the defect and its periodic copies, which the potential finds in a cell of 288 atoms. By a sum over point charges, the charge's interaction with its copies makes the barrier too high by about 0.5 eV divided by the static permittivity, which wasn't calculated.", "HSE06 samples the supercell's whole zone with one special k-point.", "An element's sites are numbered in the order in which the structure lists them.", "The search follows a limited number of forms and hops, and can miss a lower path.", "Fixed settings of the search for hops, unless a run says otherwise: BFGS relaxes the defect's forms to 0.015 eV/Å or for 150 steps, whichever comes first. Each hop is first relaxed halfway along, in up to 5 of the roomiest ways past the atoms in between. Only hops that may bear on a barrier, and a few more, get a band, by one of those ways. Another way gets one only if its middle lies below that band's top, so a lower way can be missed. A band starts with 5 to 9 images between its ends, and has springs of 1 eV/Å² and the improved tangent. FIRE moves it to 0.3 eV/Å or for 25 steps, and then, with its top image climbing and looser limits for the others, to 0.04 eV/Å or for 80 steps. A band that passes a resting place is split there. A top image that hasn't settled is then moved on its own, by BFGS. A hop is given up if its ends relax to other places, if over 0.12 eV/Å is left on its top image, or if an atom jumps over 2.2 Å between images. In a larger cell BFGS relaxes each form and saddle to 0.01 eV/Å or for 110 steps, with a saddle kept from moving along its unstable mode, or along its band if none is found. It counts as lost there if its fastest atom's distance to one of its 4 nearest neighbours changes by over 0.3 Å. Any band still running 120 minutes into the search is stopped, and so is any relaxation at 180 minutes.", "Fixed settings of the denser bands in PET-MAD: up to 12 hops that still have no saddle, and may decide the easiest path or the barrier that was asked for, get such bands from two starts, and keep the lower. Those have 7 to 35 images between their ends, whatever number the run has set, and springs of 5 eV/Å². FIRE moves them whole for up to 250 steps, and only then do their top images climb, by BFGS. They are given up 220 minutes into the search, and in this potential the search's other two limits on time are 180 minutes longer than usual.", "Fixed settings of DFT's correction of a hop: it takes up to 10 quasi-Newton steps, which start from the potential's force constants and move no atom over 0.2 Å. They end once the next is predicted to change the energy by under 0.02 eV, or 0.06 after the last that is allowed, and that change is added. A saddle whose first forces reach 0.15 eV/Å (rms) is also tested by a step off it, if any step is left. HSE06 takes its own such steps after the semilocal functional's, from that one's geometry and force constants wherever it has settled the cell.", "The remaining notes are on the crystal's structure and ground state.", "The gap in r²SCAN is typically 20 to 30% too narrow, by our tests."], "caution": "Some of these results are doubtful; see the notes after them.", "values": {"barrier_eV": 0.94, "path_crosses_the_crystal": "along c", "hops_calculated_in_DFT": [{"between": "Ca2 and Ca2", "length_Å": 4.17, "direction": "along [102]", "saddle_above_the_lowest_form_eV": 0.76}, {"between": "Ca2 and Ca1", "length_Å": 3.57, "direction": "along ⟨1 2 −2⟩", "saddle_above_the_lowest_form_eV": 0.94}], "energy_above_the_lowest_form_eV": {"Ca2": 0.0, "Ca1": 0.14}, "neighbours_of_the_moving_ion": {"at_the_limiting_saddle": "3 P at 2.62 to 2.74 Å and 4 Al at 3.54 to 4.07 Å", "nearest_other_atom_there": "Ca at 3.66 Å", "nearest_P_there_had_they_not_moved": "2.35 to 2.55 Å", "nearest_P_when_it_is_on_its_lattice_site": "6 at 2.84 to 3.04 Å"}, "size_correction_in_the_barrier_eV": 0.01, "by_the_learned_potential_alone": {"barrier_eV": 0.91, "energies_along_the_limiting_hop_without_size_correction_eV": [0.0, 0.27, 0.71, 0.9, 0.65, 0.23, 0.02], "limiting_hop_bows_by_Å": 0.2}}, "structure": {"cell": {"a": 12.631, "b": 9.821, "c": 6.46, "beta": 90.39}, "sites": [["Ca", "4e", 0, 0.0986, 0.25], ["Ca", "8f", 0.1206, 0.3708, 0.972], ["Al", "8f", 0.2037, 0.124, 0.5892], ["P", "8f", 0.1136, 0.3281, 0.4765], ["P", "8f", 0.1558, 0.0859, 0.9359]], "relaxed_in": "r²SCAN", "starting_structure": "a calculated one from the Materials Project"}, "ground_state": {"method": "r²SCAN", "program": "dft", "energy_above_hull_meV_per_atom": 0, "magnetic_order": "none"}, "notes_on_the_results": {"notes": ["As the potential relaxes it, without DFT, the vacancy is lowest at Ca2. It is 0.05 eV higher at Ca1.", "For the lowest vacancy, the limiting saddle, the other form and the other saddle, DFT's energy is that of a structure which the potential relaxed and DFT didn't, since DFT's forces on it were already small.", "For comparison, r²SCAN by the DFT code puts the limiting saddle 0.96 eV above the same form of the vacancy, with the same correction for the cell's size, where HSE06 has 0.94. r²SCAN's forces were already small for the vacancy and the saddle, which it left as the potential had relaxed them.", "On the vacancy and the saddle as the potential had relaxed them, HSE06 found forces of 0.05 and 0.06 eV/Å (rms), for which the change from relaxing, under 0.02 eV, was only estimated.", "Of 12 candidate hops, the potential has a finished band for 9. With no correction for the cell's size, it has the limiting hop's top at 0.90 eV. The lowest hops that this calculation left to the potential are one from Ca2 to Ca2, of 4.11 Å along ⟨012⟩, with its top at 1.22 eV; one from Ca1 to Ca1, of 3.77 Å in the bc plane, at 1.35 eV; one from Ca2 to Ca2, of 3.98 Å, at 1.72 eV. Those with no finished band include one from Ca2 to Ca1, of 5.58 Å, whose roughly relaxed middle lies at 3.03 eV.", "HSE06's barrier was sought only for the easiest path. In the semilocal functional, the easiest path takes 0.96 eV, and joining hops into one network in all three directions takes 1.77 eV, by a calculation that rests partly on structures which only the potential relaxed.", "In the supercell the potential has 0.90 eV for the saddle that limits its own easiest path, and on the same structures, with no atom moved, a second potential, PET-OMat, has 0.90 eV."]}, "run_times": {"this_property": ["HSE06 single point, 5 runs: from 20 s (18 atoms, 18 k-points) to 1.7 min (71 atoms, 1 k-point, charged cell) on 16 vCPUs (Intel Xeon), summing to 4.9 min.", "r²SCAN single point, 5 runs: from 16 s (18 atoms, 18 k-points) to 43 s (71 atoms, 1 k-point, charged cell) on 4 vCPUs (Intel Xeon), summing to 3.0 min.", "The learned potential PET-MAD, relaxations and nudged elastic bands for a vacancy's hops, then single points of the smaller cell in PET-OMat (71 atoms, at least 9 paths, minima and saddles relaxed again with 287 atoms): 5.3 min on 16 vCPUs (AMD EPYC).", "The learned potential PET-MAD, finite-difference Hessian to precondition DFT's steps, 4 runs (71 atoms): 44 to 69 s each on 4 vCPUs (AMD EPYC), summing to 3.6 min.", "Together these used 3.2 vCPU-hours."]}}